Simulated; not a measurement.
{"formula": "GaN", "space_group": "Fm-3m", "property": "refractive index and optical absorption", "method": {"name": "r²SCAN by independent particles, moved to HSE06's gap, without excitons, local fields, phonons or spin–orbit coupling", "program": "dft", "known_error": "In our tests on 54 crystals with direct gaps over 1.2 eV, it missed the refractive index measured below the gap by 3% on average, while Abbe numbers were about a quarter too high, and absorption near the edge was often only half the measured."}, "notes": ["The onsets share the error of HSE06's gap. In our tests on 150 semiconductors to which it gave 1 to 4 eV, HSE06 missed the measured gap by 0.3 eV on average, and was up to about 1 eV too narrow in ionic ones.", "The remaining notes are on the crystal's structure and ground state.", "A real form can lie above another if it is made at high pressure or temperature. DFT can also misrank two forms, as r²SCAN puts rutile above anatase, and hcp Co above bcc.", "The gap in r²SCAN is typically 20 to 30% too narrow, by our tests."], "caution": "Some of these results are doubtful; see the notes after them.", "values": {"refractive_index_at_long_wavelengths": 2.56, "electronic_permittivity": 6.57, "refractive_index_at_589_nm": 2.64, "abbe_number": null, "onset_of_direct_absorption_at_1_per_μm_eV": 4.16, "onset_above_band_gap_eV": 2.26, "onset_of_direct_absorption_at_10_per_μm_eV": 5.07, "direct_absorption_at_589_nm_per_μm": 0, "efficiency_of_an_ideal_solar_cell_0.5_μm_thick_by_direct_absorption_percent": 0.0}, "measured": ["Measured on GaN (wurtzite, P63mc): electronic permittivity 5.35 (high-frequency).", "Measured on GaN (wurtzite, P63mc): electronic permittivity 5.2 (averaged over three Cartesian directions).", "Measured on GaN (P63mc): electronic permittivity 5.35.", "Measured on GaN (hexagonal, P63mc): refractive index 2.33 (at 1240 nm, at 1 eV).", "Measured on GaN (P63mc): refractive index 2.6 (at 400 nm).", "Measured on GaN (wurtzite, P63mc): refractive index 2.5 (298 K, near band gap energy)."], "structure": {"cell": {"a": 4.217}, "sites": [["Ga", "4a", 0, 0, 0], ["N", "4b", 0.5, 0.5, 0.5]], "relaxed_in": "r²SCAN", "starting_structure": "a calculated one from the Materials Project"}, "ground_state": {"method": "r²SCAN", "program": "dft", "energy_above_hull_meV_per_atom": 475, "magnetic_order": "none"}, "notes_on_the_results": {"notes": ["Every transition is moved up by 0.77 eV, which makes the least direct gap 4.15 eV, as in HSE06. The band gap in HSE06 is 1.90 eV, and without phonons nothing is absorbed between the two.", "The transition across r²SCAN's least direct gap, at Γ, is allowed: its Kane energy 2|p|²/m is 16.34 eV, as a mean over polarisations. That is summed over the 3 transitions within about 0.03 eV of the lowest.", "Up to 11 eV, the mean ε₂, smoothed, has peaks of 18 at 8.0 eV and 5.9 at 10.1 eV.", "The index rises by 0.0595 from 656 to 486 nm, for an Abbe number of 27.6, which doesn't count, since with phonons the crystal would absorb some of that light across its indirect gap.", "Sunlight (AM1.5G) offers 16.9 mA/cm² above the band gap of 1.90 eV, of which a film 500 nm thick on a mirror, with no reflection at its front, absorbs 0.0 by direct transitions. With only the radiative loss of a perfect absorber with that gap, a film's efficiency would be 0.0%. With so indirect a gap a real film also absorbs with a phonon's help, as silicon does, and could be far more efficient.", "The remaining notes are on the crystal's structure and ground state.", "The crystal lies 475 meV per atom above another structure of this formula, one from the Materials Project in space group P6_3mc."]}, "run_times": {"this_property": ["HSE06 single point with band energies (2 atoms, 9×9×9 k-mesh, bands at 3 k-points): 5 s on 16 vCPUs (AMD EPYC).", "r²SCAN single point with independent-particle optics, 2 runs (2 atoms, 10×10×10 k-mesh): 2 s (1 k-point for the optics, 4 empty bands) and 6 s (6 empty bands) on 4 vCPUs (AMD EPYC).", "Together these used 1.9 vCPU-minutes."]}}